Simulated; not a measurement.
{"formula": "Si", "space_group": "P2_1/m", "property": "relaxed structure and formation energy", "method": {"name": "r²SCAN", "program": "dft", "known_error": "On elements in our tests, it missed measured volumes by 1.5% on average. Its competing phases and elements may have used any of our builds. Put on one zero, their energies agreed within 0.13 meV per atom in nine of ten, but about one magnetic run in fifty ended in another state."}, "notes": ["A learned potential took the relaxation's first steps, and DFT finished it. No distortion of lower symmetry was looked for, except any that an order of spins or orbitals brings, so the crystal may be unstable against one.", "The hull is built from a list of measured and predicted phases of these elements, in the same method. Most of those were relaxed by a learned potential and then loosely by DFT, which in a few left the potential's cell as it was.", "A label such as Si1 counts that element's sites, in the structure's order.", "The formation energy is relative to diamond Si."], "values": {"formation_energy_eV_per_atom": 0.037, "energy_above_hull_meV_per_atom": 37, "cohesive_energy_eV_per_atom": 4.63, "band_gap_eV": 1.01, "gap_is_direct": true, "least_direct_gap_eV": 1.01, "density_g_per_cm3": 2.25, "volume_Å3_per_atom": 20.68, "magnetic_order": "none", "dimensions_of_bonding": 3, "is_polar": false, "nearest_neighbours_Å": {"Si–Si": 2.33}, "neighbours": {"Si1, Si2, Si3, Si4, Si5, Si6, Si7 and Si8": "4 Si at 2.33 to 2.39 Å", "Si9": "4 Si (1 at 2.33 and 3 at 2.35 Å) [tetrahedron, angles 106 to 112°]"}}, "measured": ["Measured on Si (diamond cubic, Fd-3m): band gap 1.12 eV (300 K, absorptance spectroscopy with Tauc analysis).", "Measured on Si (phase not stated): band gap 1.12 eV (298 K, indirect, bulk).", "Measured on Si (Fd-3m): band gap 1.11 eV (298 K).", "Measured on Si (diamond, Fd-3m): cohesive energy 4.66 eV per atom (0 K).", "Measured on Si (diamond, Fd-3m): cohesive energy 108.9 kcal/mol, or 4.722 eV per atom (atomization energy).", "Measured on Si (Fd-3m): cohesive energy 4.64 eV per atom (at 0 K).", "Measured on Si (diamond, Fd-3m): density 2.34 g/cm³ (theoretical (fully dense)).", "Measured on Si (Fd-3m): density 2.3 g/cm³ (bulk).", "Measured on Si (cubic, Fd-3m): density 2.33 g/cm³ (298 K).", "Measured on Si (diamond, Fd-3m): smallest direct gap 3.4 eV (approximate).", "Measured on Si (Fd-3m): smallest direct gap 3.4 eV (300 K).", "Measured on Si (phase not stated): smallest direct gap 3.4 eV (4.2 K, at Γ point).", "Measured on Si (Fd-3m): volume 20.02 Å³/atom (298 K, diffraction).", "Measured on Si (Fd-3m): volume 20.02 Å³/atom (diffraction)."], "structure": {"cell": {"a": 6.631, "b": 3.844, "c": 14.768, "beta": 98.49}, "sites": [["Si", "2e", 0.011, 0.25, 0.2871], ["Si", "2e", 0.2303, 0.25, 0.9219], ["Si", "2e", 0.2835, 0.25, 0.0832], ["Si", "2e", 0.4811, 0.25, 0.6951], ["Si", "2e", 0.5367, 0.25, 0.8586], ["Si", "2e", 0.7081, 0.25, 0.3538], ["Si", "2e", 0.8102, 0.25, 0.6527], ["Si", "2e", 0.8944, 0.25, 0.5021], ["Si", "2e", 0.9581, 0.25, 0.1277]], "relaxed_in": "r²SCAN", "before_relaxation": {"source": "a calculated one from the Open Quantum Materials Database", "space_group": "P2_1/m", "cell": {"a": 6.654, "b": 3.859, "c": 14.815, "beta": 98.46}, "sites": [["Si", "2e", 0.012, 0.25, 0.2868], ["Si", "2e", 0.2309, 0.25, 0.9218], ["Si", "2e", 0.2846, 0.25, 0.0832], ["Si", "2e", 0.4801, 0.25, 0.6947], ["Si", "2e", 0.5364, 0.25, 0.8579], ["Si", "2e", 0.7089, 0.25, 0.3538], ["Si", "2e", 0.809, 0.25, 0.6527], ["Si", "2e", 0.8943, 0.25, 0.5023], ["Si", "2e", 0.9585, 0.25, 0.127]]}}, "notes_on_the_results": {"notes": ["Another structure of this formula, a measured one (COD 4104917) in space group Fd-3m, lies 37 meV per atom below the crystal. That structure has a formation energy of 0.000 eV per atom and 20.2 Å³ per atom, and is listed with 2 atoms in its primitive cell. On its own mesh of k-points, that structure's gap is 0.8 eV in r²SCAN (a full calculation, which looks between those k-points, may find it up to 1 eV narrower, or closed).", "No moments survive from a start with parallel spins.", "The band gap is direct, at Γ. The conduction bands are as low at the zone-boundary point k = (0.5, 0, −0.5), to within 0.01 eV. Here k is in the reciprocal axes of the conventional cell.", "At its size, the gap in r²SCAN is typically 20 to 40% too narrow, by our tests, and can be under half the real one."]}, "run_times": {"relaxation_and_ground_state": ["The learned potential PET-MAD, first guess at the structure, which DFT may not use (18 atoms): 16 s on 4 vCPUs (AMD EPYC).", "r²SCAN single point (18 atoms, 30 k-points, spin-polarised): 11 s on 4 vCPUs (AMD EPYC).", "r²SCAN single point (18 atoms, 100 k-points): 8 s on 16 vCPUs (AMD EPYC).", "r²SCAN relaxation (18 atoms, 30 k-points, 6 steps): 7 s on 16 vCPUs (AMD EPYC).", "r²SCAN single point with band energies, 3 runs (18 atoms, 30 k-points): from 5 s (bands at 23 k-points) to 10 s (bands at 68 k-points) on 16 vCPUs (AMD EPYC), summing to 21 s.", "r²SCAN single point with band energies, 2 runs (18 atoms, 30 k-points): 8 s (bands at 15 k-points) and 9 s (bands at 16 k-points) on 4 vCPUs (AMD EPYC).", "Together these used 13 vCPU-minutes."]}}